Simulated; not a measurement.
{"step": "SiF2I* → SiFI* + F*", "face": "NbSi₂(10-12)", "about": "Part of a network of reactions for the thermal atomic layer deposition of NbSi2 on itself. The slab was cut from the crystal at rev-vdW-DF2's lattice (a = 4.810, c = 6.607 Å), and is 7.6 Å thick, with its lowest 52% of atoms held and Si outermost. In rev-vdW-DF2 it had the lowest surface energy, by only 1 to 3%, of 24 endings of 6 low-index faces that aren't polar, each in its smallest cell, at chemical potentials midway between those of the film's equilibria with its two neighbouring solids. In rev-vdW-DF2's tests of this slab with Cl, CO and an adatom, a finer k-mesh than the energies' moved an energy of adsorption by up to 0.006 eV (0.5%), a wider cell (where the site was the same) by 0.01 eV (1.0%), and more held layers by 0.03 eV (2.5%), where the percentages are of those energies' mean size.", "method": "Plane-wave PAW DFT in our DFT code. rev-vdW-DF2 made the structures and vibrations, from starts that learned potentials proposed, and r²SCAN+rVV10, optB88-vdW and RPBE are single points on those structures. optB88-vdW is close kin to rev-vdW-DF2, so their agreement shows little, and RPBE has no dispersion, so it binds large fragments too weakly. A star marks what is adsorbed. Each fragment is alone in its cell on a clean face, where a film that grows is crowded and rough. Energies are electronic, with no zero-point energy unless they say so. The slab is Nb27Si60, with its lowest 45 atoms held, in a cell of 1.53 nm² by 25 Å, with a dipole correction. Its k-mesh is 2×2 shifted for structures and 3×3 shifted for energies, which are extrapolated from a Gaussian smearing of 0.2 eV. Each energy had a search for lower electronic states. rev-vdW-DF2's also tested for a magnet, and the other methods have spin only where it found one. Wavenumbers are with the slab held still, so by the reduced mass the stretch of a bond to one of its atoms is too low, by up to about half where that atom is much the lighter. Reactants and products are each at their lowest found, and apart, from runs that aren't among those timed here. Atoms count as bonded within 1.22 times the sum of their covalent radii plus 0.1 Å, and hollows of different stacking aren't told apart.", "search": "The learned potential PET-MAD began 18 scans and 40 guesses with the bonds half made, and refined the lowest, which it also tried at 24 other places. Another learned potential climbed from 32 copies of the lowest tops. DFT tried 3 of the lowest paths, and a lower one may exist. Moves between sites and conformers are taken to be faster than the step. One calculator jumped between all these structures, which is the likely cause of any warning on its trajectory's energy.", "known_errors": ["Against 15 barriers of small molecules on Ru, Rh, Ir and NiAl, derived from measurements (three are those of functionals that match molecular beams, one of them RPBE), the mean absolute error was 0.41 eV (46% of the mean size) in rev-vdW-DF2, 0.50 (55%) in r²SCAN+rVV10, 0.35 (39%) in optB88-vdW and 0.16 (18%) in RPBE. On average rev-vdW-DF2 put the 7 from the gas 0.56 eV (77%) too low, the 5 splittings on the surface 0.29 eV (31%) too low and the 3 recombinations 0.28 eV (22%) too high. In rev-vdW-DF2, 29 differences between them of over 0.2 eV (0.87 on average) were 58% off, and 86% had the right sign. So rev-vdW-DF2 missed our pass mark (0.2 eV and 25%, with differences under 50% off and 85% right in sign). RPBE met it. Trends between faces are barely tested. No measured case had a halogen, a precursor or a large ligand, or was on Mo or a silicide.", "A random 162 steps were searched again on PET-MAD alone, about three times as hard and from another seed. In rev-vdW-DF2 its top was over 0.1 eV lower (about 14% of a typical barrier) in 24, and that much higher in 11. Only 10 of the lower ones were converged saddles that lead to the products, and those were at most 0.5 eV lower.", "As a test of the program alone, VASP made r²SCAN+rVV10 single points on the same structures for 1099 steps of smaller fragments without spin. Its barriers differed from our DFT code's by a mean 0.004 eV (0.6% of their mean size), and by at most 0.03."], "outcome": "The top is a saddle that was converged on DFT's forces, with a negative curvature along its mode. DFT relaxations from its two sides gave the structures before and after it. Those could stop at 0.05 eV/Å, so either may be a shelf and no true minimum.", "top_above_the_reactants_eV": {"rev-vdW-DF2": 0.57, "r²SCAN+rVV10": 0.65, "optB88-vdW": 0.6, "RPBE": 0.62, "range": "0.08 eV, 13% of their mean size (0.08 eV without RPBE)"}, "reaction_energy_eV": {"rev-vdW-DF2": 0.34, "r²SCAN+rVV10": 0.28, "optB88-vdW": 0.38, "RPBE": 0.39, "range": "0.11 eV, 32% of their mean size (0.10 eV without RPBE)", "signs": "agree"}, "rates": {"about": "By transition-state theory, at kT/h over the highest in free energy of the top and the two sides, with no tunnelling, diffusion or count of equivalent paths. Where two fragments meet, a constant is per site, and is to be multiplied by both coverages. The adsorbate's atoms vibrate harmonically on a rigid slab, with imaginary modes and those under 50 cm⁻¹ raised to that, which understates the entropy of what is loosely bound.", "°C": [200, 300, 400], "forward": {"rev-vdW-DF2_zero_point_change_to_the_top_eV": -0.03, "rev-vdW-DF2_prefactor_over_the_top_at_300_°C_per_s": "3.0e+12", "log10_rate_constant_per_s": {"rev-vdW-DF2": [6.6, 7.7, 8.4], "r²SCAN+rVV10": [5.8, 7.0, 7.9], "optB88-vdW": [6.4, 7.5, 8.2], "RPBE": [6.2, 7.3, 8.1], "range": [0.8, 0.7, 0.5], "range_without_RPBE": [0.8, 0.7, 0.5]}}, "backward": {"rev-vdW-DF2_zero_point_change_to_the_top_eV": -0.01, "rev-vdW-DF2_prefactor_over_the_top_at_300_°C_per_s": "4.4e+12", "log10_rate_constant_per_s": {"rev-vdW-DF2": [10.2, 10.6, 10.9], "r²SCAN+rVV10": [8.8, 9.5, 10.0], "optB88-vdW": [10.4, 10.8, 11.1], "RPBE": [10.3, 10.7, 11.0], "range": [1.6, 1.3, 1.1], "range_without_RPBE": [1.6, 1.3, 1.1]}}}, "in_rev-vdW-DF2": {"apart": {"SiF2I*": "Si to 1 Nb; I to 1 Nb and 1 Si", "F*": "F to 1 Nb and 1 Si", "SiFI*": "Si to 1 Nb and 1 Si; I to 1 Nb"}, "along_the_path": {"before": {"eV_against_the_top_on_the_structures_mesh": -0.57, "parting_Si2–F3_Å": 1.62, "bonded": "Si to 1 Nb; I to 1 Nb and 1 Si"}, "top": {"eV_against_the_top_on_the_structures_mesh": 0.0, "parting_Si2–F3_Å": 2.27, "bonded": "Si to 1 Nb and 1 Si; F to 1 Si; I to 1 Nb"}, "after": {"eV_against_the_top_on_the_structures_mesh": -0.06, "parting_Si2–F3_Å": 2.92, "bonded": "Si to 1 Nb and 1 Si; F to 1 Si; I to 1 Nb"}}, "at_the_top": {"bonds_to_the_slab_Å": {"Si2–Nb(s)": [2.46], "Si2–Si(s)": [2.85], "F3–Si(s)": [1.73], "I4–Nb(s)": [3.19]}, "own_bonds_Å": {"F1–Si2": 1.6, "Si2–F3": 2.27, "Si2–I4": 2.56}, "bader_charge_e": -0.88, "bader_charges_e": {"F1": -0.85, "Si2": 1.25, "F3": -0.88, "I4": -0.4}, "work_function_eV": {"clean": 4.98, "with_it": 4.99}, "d_band_centre_of_the_bonded_atoms_when_clean_eV": 0.62, "largest_move_of_a_slab_atom_Å": 0.16, "wavenumbers_cm-1": "127i 41 46 67 94 120 161 189 217 335 469 849", "structure_Å": "F1 0.00 0.00 3.02; Si2 -0.51 0.39 1.55; F3 -2.23 -1.08 1.77; I4 -1.94 2.46 2.03; Nb(s) 0.03 -0.15 -0.78; Si(s) 1.02 2.24 0.02; Si(s) -2.34 -1.36 0.07; Nb(s) -1.41 2.75 -1.10"}}, "run_times": ["a search for a fragment's poses with the learned potential PET-MAD (91 atoms): 407 s on 16 vCPUs (AMD EPYC).", "a search for a step's saddles with the learned potential PET-MAD (91 atoms): 741 s on 16 vCPUs (AMD EPYC).", "rev-vdW-DF2 search for a saddle and its ends in our DFT code, with the learned potential PET-MAD choosing the steps, 2 runs (91 atoms): 490 to 760 s each on 16 vCPUs (AMD EPYC, Intel Xeon).", "rev-vdW-DF2 relaxation of a slab in our DFT code (87 atoms): 33 s on 16 vCPUs (AMD EPYC).", "rev-vdW-DF2 single point on a slab in our DFT code, with a search for lower electronic states, 3 runs (87 to 91 atoms): 16 to 220 s each on 16 vCPUs (AMD EPYC).", "r²SCAN+rVV10 single point on a slab in our DFT code, with a search for lower electronic states, 2 runs (87 to 91 atoms): 89 to 275 s each on 16 vCPUs (AMD EPYC).", "optB88-vdW single point on a slab in our DFT code, with a search for lower electronic states, 2 runs (87 to 91 atoms): 48 to 165 s each on 16 vCPUs (AMD EPYC, Intel Xeon).", "RPBE single point on a slab in our DFT code, with a search for lower electronic states, 2 runs (87 to 91 atoms): 24 to 35 s each on 16 vCPUs (AMD EPYC).", "searches for saddles and their ends with a learned potential, and not DFT (91 atoms): 14 s on one shared H100.", "rev-vdW-DF2 force constants of an adsorbate by finite differences in our DFT code (91 atoms): 762 s on 16 vCPUs (Intel Xeon)."]}